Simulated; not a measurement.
{"formula": "Ti2Ru5GaB2", "space_group": "P4/mbm", "property": "orbital make-up of the electronic states", "method": {"name": "r²SCAN, with Löwdin's projections of the states", "program": "our DFT code", "known_error": "In our tests on 61 crystals, our DFT code and VASP agreed within 0.05 eV on a centre and 1 point on a share nine times in ten, but another choice of orbitals often changes a share by 10 to 60% of itself, and typically moves a centre by 0.1 eV, or by 0.3 for an early metal's d and 0.7 for a metal's p."}, "notes": ["Our DFT code projects the states on free atoms' orbitals, made orthogonal by Löwdin's method, and our own script averages over energy, so counts and shares are approximate.", "A shell's centre is the mean energy of the middle 80% of its filled states, over all its element's atoms, and its marks are the means around their 10% and 90% points. Its count includes its share of the bonds, so a formally empty shell has one too.", "Energies are from the Fermi level, and states are counted down to −12 eV, or −17 for Ti 3d, Ga 4s, Ga 4p and B 2p. A shell may have gaps between its marks, so its centre is a mean and needn't be a level. Weight in a distant band can pull a mark far out, and the centre too.", "Densities of states are of both spins, and are converged to about 5%, except beside narrow peaks and in dips. Those at the Fermi level are averaged over about 0.1 eV, so beside a steep edge they take in its tail.", "The rest of the states lies in shells that aren't named, such as most elements' outer s, or in no orbital, as between the atoms. Most metals' empty p shells aren't projected on, so their neighbours' counts and shares take in part of that weight."], "structure": {"cell": {"a": 9.145, "c": 2.98}, "sites": [["Ti", "4g", 0.1746, 0.6746, 0], ["Ru", "2c", 0, 0.5, 0.5], ["Ru", "8j", 0.0731, 0.2131, 0.5], ["Ga", "2a", 0, 0, 0], ["B", "4g", 0.3742, 0.8742, 0]], "relaxed_in": "r²SCAN", "starting_structure": "a calculated one from the Alexandria database"}, "values": {"filled_shells": {"Ti 3d": {"electrons_per_atom": 2.7, "centre_eV": -2.02, "lower_mark_eV": -4.7, "upper_mark_eV": -0.3}, "Ru 4d": {"electrons_per_atom": 7.3, "centre_eV": -2.66, "lower_mark_eV": -5.5, "upper_mark_eV": -0.6}, "Ga 4s": {"electrons_per_atom": 1.0, "centre_eV": -7.31, "lower_mark_eV": -9.2, "upper_mark_eV": -4.1}, "Ga 4p": {"electrons_per_atom": 2.3, "centre_eV": -3.4, "lower_mark_eV": -6.7, "upper_mark_eV": -0.9}, "B 2p": {"electrons_per_atom": 2.4, "centre_eV": -4.21, "lower_mark_eV": -6.0, "upper_mark_eV": -1.4}}, "states_at_the_fermi_level_per_eV_per_atom": 0.53, "mean_states_per_eV_per_atom_in_ranges_from_the_fermi_level": {"−1.5 to 0 eV": 0.98, "−0.3 to 0 eV": 0.74, "0 to 0.3 eV": 0.45, "0 to 1.5 eV": 0.35}, "shares_at_the_fermi_level_percent": {"Ru 4d": 67, "Ti 3d": 19, "Ga 4p": 3, "B 2p": 3, "the rest": 8}, "states_at_the_fermi_level_per_eV_per_atom_of_its_element": {"Ti 3d": 0.51, "Ru 4d": 0.71, "Ga 4s": 0.005, "Ga 4p": 0.15, "B 2p": 0.076}}, "ground_state": {"method": "r²SCAN", "program": "our DFT code", "energy_above_hull_meV_per_atom": 0, "magnetic_order": "none"}, "notes_on_the_results": {"notes": ["Within 1.5 eV of the Fermi level the density of states, per eV and atom and averaged over about 0.1 eV, is highest (1.13) at −1.40 eV. Within 1.5 eV of the Fermi level it is lowest (0.23) at +1.20 eV."]}, "run_times": {"this_property": ["Our DFT code, r²SCAN single point with density of states (20 atoms, 192 k-points, 1,078-point k-mesh for the density of states): 41 s on 16 vCPUs (AMD EPYC)."]}}